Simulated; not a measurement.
{"fragment": "CoCp2", "formula": "CoC10H10", "covered_by": "N(CH3)2*, 4 in the cell, or 2.6 a nm²", "abbreviations": {"Cp": "cyclopentadienyl, C5H5"}, "face": "CoSi(100)", "about": "Part of a network of reactions for the thermal atomic layer deposition of CoSi on itself. The slab was cut from the crystal at rev-vdW-DF2's lattice (a = 4.419 Å), and is 7.5 Å thick, with its lowest 50% of atoms held and Co and Si outermost. In rev-vdW-DF2 it had the lowest surface energy, by only 1 to 3%, of 29 endings of 6 low-index faces that aren't polar, each in its smallest cell, at chemical potentials midway between those of the film's equilibria with its two neighbouring solids. In rev-vdW-DF2's tests of this slab with Cl, CO and an adatom, a finer k-mesh than the energies' moved an energy of adsorption by up to 0.008 eV (0.5%), a wider cell (where the site was the same) by 0.005 eV (0.3%), and more held layers by 0.01 eV (0.7%), where the percentages are of those energies' mean size. The clean slab has no moment in rev-vdW-DF2, but r²SCAN+rVV10 has a magnetic state that is 20 meV an atom lower, which isn't used.", "method": "Plane-wave PAW DFT in our DFT code. rev-vdW-DF2 made the structures and vibrations, from starts that learned potentials proposed, and r²SCAN+rVV10, optB88-vdW and RPBE are single points on those structures. optB88-vdW is close kin to rev-vdW-DF2, so their agreement shows little. RPBE has no dispersion, so it binds large fragments too weakly, to the slab and to each other. A star marks what is adsorbed. Energies are electronic, with no zero-point energy unless they say so. PET-MAD ran with D3 dispersion. The slab is Co64Si64, with its lowest 64 atoms held, in a cell of 1.56 nm² by 27.5 Å, with a dipole correction. Its k-mesh is 2×2 shifted for structures and 2×2 shifted for energies, which are extrapolated from a Gaussian smearing of 0.2 eV. Each energy had a search for lower electronic states. rev-vdW-DF2's also tested for a magnet, and the other methods have spin only where it found one. In a bond or a structure the slab's atoms are marked (s) and the layer's (l), and z is from the slab's highest atom under the layer alone. Atoms count as bonded within 1.22 times the sum of their covalent radii plus 0.1 Å, and hollows of different stacking aren't told apart. Wavenumbers are with the slab held still, so by the reduced mass the stretch of a bond to one of its atoms is too low, by up to about half where that atom is much the lighter. The layer is held still too, so the stretch of a heavy atom's bond to one of its light atoms can be several times too low. The layer's copies are spectators, and whatever the equation names is added to them. Every structure has that same count, which stay whole on the slab but are arranged anew, and its energy is taken against the layer alone, as its own search arranged it, which needn't be the lowest way. What is added can squeeze the spectators into the rest of a small cell, which can cost more than on a wide face at this coverage. Only a metal atom that is added, bare or in a complex, may bond to spectators, and not if one of its ligands is their like. Any other bond to one counts as another species, and so as another step. Whether such a layer would form, or last at a process's temperature, isn't tested here.", "the_layer_alone_in_rev-vdW-DF2": {"copies_by_their_bonds": {"N to 1 Co and 1 Si": 4}}, "known_errors": ["Against 9 binding energies of H, O and small molecules on Ru, Rh and Ir, derived from measurements, the mean absolute error was 0.33 eV (29% of the mean size) in rev-vdW-DF2, 0.49 (43%) in r²SCAN+rVV10, 0.33 (29%) in optB88-vdW and 0.29 (25%) in RPBE. In rev-vdW-DF2, all of them were too strong. RPBE's error is mostly that of NH₃ and two alkanes, which it binds too weakly or not at all. In rev-vdW-DF2, 7 differences between them of over 0.2 eV (0.61 on average) were 25% off, and 100% had the right sign. So rev-vdW-DF2 missed our pass mark (0.2 eV and 25%, with differences under 50% off and 85% right in sign). Trends between faces are barely tested. No measured case had a halogen, a precursor or a large ligand, or was on Mo or a compound.", "In all 26 whole reactions that were checked against tabulated enthalpies (of metal halides, carbonyls and RuO₄), all four methods put the way from the gaseous precursor to the film too far uphill, by a mean 1.6 to 1.9 eV a molecule (47% to 57% of the mean size). Their spread doesn't show this error, and how it's shared among the steps is unknown.", "That check is of clean faces. Among spectators only two values were checked, water's binding among O on Ru and CO's barrier to burning among O on Rh (with 0.44 of a layer, against the measured 0.5), and the mean absolute error was 0.18 eV (20% of the mean size) in rev-vdW-DF2, 0.33 (37%) in r²SCAN+rVV10, 0.18 (21%) in optB88-vdW and 0.27 (30%) in RPBE. These are too few for a pass.", "A lower arrangement may exist. A fragment that is no step's reactant has seldom had such a start.", "Of 161 random states and tops on covered faces, a search twice as long from another seed found one lower by over 0.1 eV for 29 (18%), by 1.12 eV at most, and only a higher one for 25. It found one for 1 of the 2 that had none.", "In 14 random cases with no spin in the narrower cells, VASP's r²SCAN+rVV10 gave the saddles' heights over their two ends within 0.008 eV of this program's on average (1.0% of their mean size), and 0.04 eV at worst."], "search": "The learned potential PET-MAD relaxed 56 starts, and then 32 changes to the lowest. The starts brought the free molecule down onto the layer or into a hole in it, or took its poses from the clean face, so a lower form may lie behind a barrier. Another learned potential relaxed the lowest again. DFT relaxed 5 of the proposed structures.", "reaction": "CoCp2(g) → CoCp2*", "its_energy_eV": {"covered": {"rev-vdW-DF2": -1.0, "r²SCAN+rVV10": -0.96, "optB88-vdW": -1.09, "RPBE": 0.6, "range": "1.69 eV, 185% of their mean size (0.13 eV without RPBE)", "signs": "differ, but only by RPBE's"}, "clean": {"rev-vdW-DF2": -1.41, "r²SCAN+rVV10": -1.33, "optB88-vdW": -1.4, "RPBE": -0.28}}, "rise_from_the_clean_face_eV": {"rev-vdW-DF2": 0.4, "r²SCAN+rVV10": 0.37, "optB88-vdW": 0.31, "RPBE": 0.88, "range": "0.57 eV, 116% of their mean size (0.09 eV without RPBE)", "signs": "agree"}, "in_rev-vdW-DF2": {"bonded": "C to 1 Co (×2)", "bonded_on_the_clean_face": "C to 1 Co (×2)", "bonds_to_the_slab_Å": {"C12–Co(s)": [2.22], "C20–Co(s)": [2.19]}, "own_bonds_Å": {"Co1–C2": 2.06, "Co1–C4": 2.07, "C2–C4": 1.43, "Co1–C6": 2.07, "C4–C6": 1.43, "Co1–C8": 2.08, "C6–C8": 1.43, "Co1–C10": 2.06, "C2–C10": 1.43, "C8–C10": 1.43, "Co1–C12": 2.19, "Co1–C14": 2.02, "C12–C14": 1.46, "Co1–C16": 2.03, "C14–C16": 1.43, "Co1–C18": 2.03, "C16–C18": 1.42, "Co1–C20": 2.18, "C12–C20": 1.46, "C18–C20": 1.45}, "bader_charge_e": 0.1, "bader_charges_e": {"Co1": 0.69, "C2": -0.11, "C4": -0.11, "C6": -0.11, "C8": -0.1, "C10": -0.11, "C12": -0.15, "C14": -0.12, "C16": -0.09, "C18": -0.11, "C20": -0.16}, "work_function_eV": {"the_layer_alone": 3.68, "with_it": 3.2}, "moment_of_the_cell_μB": 0.49, "wavenumbers_cm-1": "35 43 49 60 74 88 119 178 204 264 287 312 371 375 442 454 543 565 569 753 784 787 795 803 806 809 809 823 836 845 871 871 877 959 984 990 994 1036 1036 1038 1042 1071 1108 1230 1241 1278 1310 1330 1333 1377 1385 1401 1405 3114 3120 3121 3128 3130 3138 3140 3141 3144 3152", "to_the_nearest_spectators_Å": ["H13–H(l) 2.28", "H17–H(l) 2.30", "H21–H(l) 2.39"], "structure_Å": "Co1 0.00 0.00 4.08; C2 -1.65 -0.19 5.30; H3 -2.58 -0.69 5.02; C4 -1.35 1.19 5.10; H5 -2.00 1.93 4.64; C6 -0.02 1.42 5.59; H7 0.51 2.37 5.56; C8 0.49 0.19 6.10; H9 1.48 0.03 6.52; C10 -0.51 -0.81 5.91; H11 -0.42 -1.86 6.16; C12 -0.61 -0.76 2.12; H13 -1.66 -1.06 2.13; C14 0.43 -1.50 2.81; H15 0.40 -2.56 3.05; C16 1.57 -0.65 2.98; H17 2.54 -0.95 3.37; C18 1.19 0.67 2.58; H19 1.82 1.55 2.61; C20 -0.14 0.62 2.00; H21 -0.77 1.50 1.91; Co(s) -0.35 -0.22 -0.02; H(l) -2.34 -3.10 2.89; H(l) 4.77 -1.28 2.94; H(l) -0.52 3.55 3.09"}, "doubts": ["Some of these results are doubtful; see the notes after them."], "notes_on_the_results": {"doubts": ["CoCp2* has a moment, but r²SCAN+rVV10 would make the whole slab a magnet. So that method ran without spin, and its energy includes rev-vdW-DF2's change with spin, of -0.02 eV.", "CoCp2* on the clean face has a moment, but r²SCAN+rVV10 would make the whole slab a magnet. So that method ran without spin, and its energy includes rev-vdW-DF2's change with spin, of -0.00 eV."]}, "run_times": ["a search for a fragment's layers with the learned potential PET-MAD (218 atoms): 4,322 s on 16 vCPUs (AMD EPYC).", "anneals by molecular dynamics, and relaxations with a learned potential, and not DFT (164 atoms): 59 s on one shared H100.", "relaxations with a learned potential, and not DFT, 2 runs (164 to 185 atoms): 1 to 2 s each on one shared H100.", "rev-vdW-DF2 relaxation of a slab in our DFT code, 9 runs (164 to 185 atoms): 173 to 3,175 s each on 16 vCPUs (AMD EPYC, Intel Xeon).", "rev-vdW-DF2 single point on a slab in our DFT code, with a search for lower electronic states, 5 runs (164 to 185 atoms): 58 to 2,630 s each on 16 vCPUs (AMD EPYC, Intel Xeon).", "a search for a fragment's poses with the learned potential PET-MAD (149 atoms): 1,443 s on 16 vCPUs (AMD EPYC).", "a search for a fragment's poses among spectators with the learned potential PET-MAD (185 atoms): 621 s on 16 vCPUs (AMD EPYC).", "r²SCAN+rVV10 single point on a slab in our DFT code, with a search for lower electronic states, 2 runs (164 to 185 atoms): 247 to 272 s each on 16 vCPUs (AMD EPYC).", "optB88-vdW single point on a slab in our DFT code, with a search for lower electronic states, 2 runs (164 to 185 atoms): 182 to 1,372 s each on 16 vCPUs (AMD EPYC, Intel Xeon).", "RPBE single point on a slab in our DFT code, with a search for lower electronic states, 2 runs (164 to 185 atoms): 53 to 2,121 s each on 16 vCPUs (AMD EPYC, Intel Xeon).", "rev-vdW-DF2 force constants of an adsorbate by finite differences in our DFT code, 4 runs (185 atoms): 2,062 to 6,401 s each on 16 vCPUs (AMD EPYC, Intel Xeon)."]}